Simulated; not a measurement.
{"formula": "Ho2Cu2In", "space_group": "P4/mbm", "property": "electric field gradients and quadrupole couplings", "method": {"name": "r²SCAN", "program": "our DFT code", "known_error": "In our tests on 74 crystals, 83 quadrupole couplings of various elements lay typically 10% from the measured ones, and within 25% four times in five, though small ones can be far off."}, "notes": ["The gradients are for atoms at rest. Vzz is the tensor's principal value of largest size. A coupling is the size of eQVzz/h, for the isotope's tabulated quadrupole moment Q (Stone, IAEA, INDC(NDS)-0833, 2021).", "Spin–orbit coupling is left out, which can move the gradients at and beside In. In our tests it moved some heavy elements' by next to nothing, and Bi's in Bi₂Se₃ by over half.", "In our tests on five metals of lanthanides with 4f in the core, each relaxed in both codes, our DFT code's and VASP's gradients at atoms other than the lanthanide and Pt differed by up to a quarter, and small ones and their asymmetries by more.", "Any hyperfine field from the 4f moments of Ho is left out.", "The remaining notes are on the crystal's structure and ground state.", "Ho is calculated as trivalent, with its 4f electrons held in the core, so their moment and levels are left out. Its PAW file is pslibrary's, regenerated with an added f projector that was set by agreement with VASP."], "caution": "Some of these results are doubtful; see the notes after them.", "values": {"sites": {"Ho": {"Vzz_1e21_V_per_m2": null}, "Cu": {"Vzz_1e21_V_per_m2": 4.53, "asymmetry": 0.76, "Vzz_axis": "along c", "isotope": "63Cu", "quadrupole_coupling_size_MHz": 24.1, "highest_NQR_line_MHz": 13.2}, "In": {"Vzz_1e21_V_per_m2": 9.98, "asymmetry": 0.0, "isotope": "115In", "quadrupole_coupling_size_MHz": 186, "highest_NQR_line_MHz": 31.1}}}, "structure": {"cell": {"a": 7.451, "c": 3.692}, "sites": [["Ho", "4g", 0.1721, 0.6721, 0], ["Cu", "4h", 0.3799, 0.8799, 0.5], ["In", "2b", 0, 0, 0.5]], "relaxed_in": "r²SCAN", "starting_structure": "a calculated one from the Open Quantum Materials Database"}, "ground_state": {"method": "r²SCAN", "program": "our DFT code", "energy_above_hull_meV_per_atom": 0, "magnetic_order_without_4f_moments": "none"}, "notes_on_the_results": {"notes": ["In 10²¹ V/m², Vzz comes out as +6.99 (asymmetry 0.63) at Ho. That isn't given as a value, since the 4f electrons are frozen as a round shell, which leaves out their own gradient.", "By Löwdin's projections, Cu's d orbitals hold 9.68 electrons, and dxy + dx²−y² − (dxz + dyz)/2 − dz² is +0.01, with z along the axis of Vzz. These counts move charge from anions to cations, so they compare only between sites with like neighbours, and to about 0.03 electron. A positive imbalance makes Vzz more positive, but uneven p orbitals, which aren't counted, often outweigh it.", "At In, a coarser mesh of k-points may change the gradient by up to a quarter, or by 0.04 × 10²¹ V/m² where it is small."]}, "run_times": {"this_property": ["Our DFT code, r²SCAN single point with electric field gradients (10 atoms, 1,944 k-points): 24 s on 16 vCPUs (AMD EPYC).", "Our DFT code, r²SCAN single point with electric field gradients (10 atoms, 900 k-points): 41 s on 4 vCPUs (AMD EPYC).", "Our DFT code, r²SCAN single point (10 atoms, 448 k-points): 30 s on 4 vCPUs (AMD EPYC).", "Together these used 11 vCPU-minutes."]}}